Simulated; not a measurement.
{"formula": "Ti7GaN2", "space_group": "Fm-3m", "property": "magnetic moments under pressure", "method": {"name": "r²SCAN, from cells of slightly less and more volume with the shape and atoms relaxed, at 0 K", "program": "dft", "known_error": "In our tests of r²SCAN on three strongly magnetic metals, the net moment's fall with pressure was within 12% of the measured one in two of them, but three times too small in YFe₂, and in 29 crystals whose d ln m/d ln V was 1 or more, another meta-GGA found no magnetic order in half, and typically differed by a factor of two in the rest."}, "notes": ["The remaining notes are on the crystal's structure and ground state.", "r²SCAN can give a metal moments that are too large, or that the real one lacks, and can choose the wrong order."], "values": {"log_moment_slope_with_log_volume": 0.33, "hydrostatic_bulk_modulus_GPa": 172}, "structure": {"cell": {"a": 8.257}, "sites": [["Ti", "4a", 0, 0, 0], ["Ti", "24d", 0, 0.25, 0.25], ["Ga", "4b", 0.5, 0.5, 0.5], ["N", "8c", 0.25, 0.25, 0.25]], "relaxed_in": "r²SCAN", "starting_structure": "a calculated one, made by putting other elements into a structure from the Materials Project or the Crystallography Open Database and relaxing it with the learned potential PET-OMat"}, "ground_state": {"method": "r²SCAN", "program": "dft", "energy_above_hull_meV_per_atom": 71, "magnetic_order": "ferromagnetic"}, "notes_on_the_results": {"notes": ["With 2% less and more volume (steps of 0.02 in ln V), and the shape and atoms relaxed, in the same magnetic order, the pressure changes by +3.58 and −3.30 GPa, which is a bulk modulus of 172 GPa.", "The integral of the spin density's size, which is 0.15 μB per atom, changes by −0.68% when squeezed and by +0.65% when stretched, so d ln m/d ln V is 0.33. The net moment changes by −0.009 and +0.009 μB per formula unit."]}, "run_times": {"this_property": ["r²SCAN relaxation in a fixed cell, 3 runs (10 atoms, 9×9×9 k-mesh, spin-polarised, 1 step): 8 to 12 s each on 16 vCPUs, summing to 31 s."]}}